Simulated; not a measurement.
{"series": "a molecule that takes the H off one passivated site (at H114, a dangling bond on Ga, backed by two As and one O) in a stack of Al₂O₃ on cation-terminated In₀.₅Ga₀.₅As(001), by the molecule", "what_changes": "the molecule", "about": "These values are gathered from the members' own records, and the series may have further members that aren't given here. A pair of members is compared in the methods that have both. The methods disagree on it if two put it in opposite orders, each by more than any stated margin, and it's otherwise too close to tell if one is within that margin. Signs are counted likewise. A percentage is null where the mean size is within the margin. Agreement between methods doesn't show that they're right.", "quantities": [{"quantity": "the barrier from the start, in eV", "methods_and_checks": [{"for": ["HF"], "about": "Plane-wave PAW DFT, with waves that fade out about a cutoff of 510 eV and end at 561, the one k-point (¼, ¼, ¼) and 0.01 eV of Gaussian smearing. A learned potential proposed each route, and r²SCAN and HSE06 each relaxed its ends and its elastic band, unless a member's note says otherwise. The other hybrids are single points on HSE06's path, and the other functionals on r²SCAN's. Each member has its own lowest route, so the partner atoms can differ, as well as what the series changes. A route has a start and an end. Each is this route's own local minimum, with the reactants or the products side by side, and their lowest form can lie well under it. A site alone was relaxed once from the clean stack's structure, with no search for lower forms. Against 10 measured activation energies of H₂'s reaction with dangling bonds and of the H's loss, with zero-point terms, HSE06 was 0.35 eV off on average (16% of their size). That missed our marks, but beat predicting no change between like cases. The others' mean misses were: HISS 0.36 eV (17%), r²SCAN 0.39 eV (18%). At the Si and Ge of a channel, its barriers counted from H₂ in the gas were on average 0.33 eV too low (21%), and its energies to free an H atom 0.48 eV too high (18%). Some of the measured barriers count from H₂ dissolved in the oxide, which could move that first error by 0.1 eV (6%) either way. Those are all in Si, SiGe, SiC or SiO₂, and no other material's, passivant's or step's energy was checked. On Al₂O₃ on cation-terminated In₀.₅Ga₀.₅As(001): The disorder of so small a cell leaves a built-in field of about 0.5 V/nm in the film, in HSE06, which shifts its levels with depth."}, {"for": ["H₂", "H₂O"], "about": "Plane-wave PAW DFT, with waves that fade out about a cutoff of 510 eV and end at 561, the one k-point (¼, ¼, ¼) and 0.01 eV of Gaussian smearing. A learned potential proposed each route, and r²SCAN and HSE06 each relaxed its ends and its elastic band, unless a member's note says otherwise. The other hybrids are single points on HSE06's path, and the other functionals on r²SCAN's. Each member has its own lowest route, so the partner atoms can differ, as well as what the series changes. A route has a start and an end. Each is this route's own local minimum, with the reactants or the products side by side, and their lowest form can lie well under it. Against 10 measured activation energies of H₂'s reaction with dangling bonds and of the H's loss, with zero-point terms, HSE06 was 0.35 eV off on average (16% of their size). That missed our marks, but beat predicting no change between like cases. The others' mean misses were: HISS 0.36 eV (17%), r²SCAN 0.39 eV (18%). At the Si and Ge of a channel, its barriers counted from H₂ in the gas were on average 0.33 eV too low (21%), and its energies to free an H atom 0.48 eV too high (18%). Some of the measured barriers count from H₂ dissolved in the oxide, which could move that first error by 0.1 eV (6%) either way. Those are all in Si, SiGe, SiC or SiO₂, and no other material's, passivant's or step's energy was checked. On Al₂O₃ on cation-terminated In₀.₅Ga₀.₅As(001): The disorder of so small a cell leaves a built-in field of about 0.5 V/nm in the film, in HSE06, which shifts its levels with depth."}], "members": [{"member": "HF", "HSE06": 0.47, "HISS": 0.47, "r²SCAN": 0.36, "r²SCAN+rVV10": 0.38, "RPBE": 0.47}, {"member": "H₂", "note": "The two paths differ in whether O112–Al143 changes, so some of the functionals' spread may come from that.", "HSE06": 1.3, "HISS": 1.41, "r²SCAN": 1.33, "r²SCAN+rVV10": 1.36, "RPBE": 1.17}, {"member": "H₂O", "note": "In r²SCAN another route's end, with the products placed otherwise, lies 0.11 eV under this one's, so the barrier from there is that much higher.", "HSE06": 1.19, "HISS": 1.22, "r²SCAN": 1.16, "r²SCAN+rVV10": 1.18, "RPBE": 1.08}], "agreement": {"margin": 0.05, "all methods": {"on_each_member's_sign": {"agree": 3, "disagree": 0}, "on_each_pair's_order": {"agree": 3, "disagree": 0}}, "HISS against HSE06": {"on_each_member's_sign": {"agree": 3, "disagree": 0}, "on_each_pair's_order": {"agree": 3, "disagree": 0}, "mean_difference": 0.0467, "mean_absolute_difference_as_percent_of_the_mean_size": 4.7, "mean_absolute_difference_in_changes_between_members_as_percent_of_their_mean_size": 13.3}, "r²SCAN against HSE06": {"on_each_member's_sign": {"agree": 3, "disagree": 0}, "on_each_pair's_order": {"agree": 3, "disagree": 0}, "mean_difference": -0.0367, "mean_absolute_difference_as_percent_of_the_mean_size": 5.7, "mean_absolute_difference_in_changes_between_members_as_percent_of_their_mean_size": 16.9}, "r²SCAN+rVV10 against HSE06": {"on_each_member's_sign": {"agree": 3, "disagree": 0}, "on_each_pair's_order": {"agree": 3, "disagree": 0}, "mean_difference": -0.0133, "mean_absolute_difference_as_percent_of_the_mean_size": 5.4, "mean_absolute_difference_in_changes_between_members_as_percent_of_their_mean_size": 18.1}, "RPBE against HSE06": {"on_each_member's_sign": {"agree": 3, "disagree": 0}, "on_each_pair's_order": {"agree": 3, "disagree": 0}, "mean_difference": -0.08, "mean_absolute_difference_as_percent_of_the_mean_size": 8.1, "mean_absolute_difference_in_changes_between_members_as_percent_of_their_mean_size": 15.7}}}, {"quantity": "the reverse barrier, in eV", "methods_and_checks": [{"for": ["HF"], "about": "Plane-wave PAW DFT, with waves that fade out about a cutoff of 510 eV and end at 561, the one k-point (¼, ¼, ¼) and 0.01 eV of Gaussian smearing. A learned potential proposed each route, and r²SCAN and HSE06 each relaxed its ends and its elastic band, unless a member's note says otherwise. The other hybrids are single points on HSE06's path, and the other functionals on r²SCAN's. Each member has its own lowest route, so the partner atoms can differ, as well as what the series changes. A route has a start and an end. Each is this route's own local minimum, with the reactants or the products side by side, and their lowest form can lie well under it. A site alone was relaxed once from the clean stack's structure, with no search for lower forms. Against 10 measured activation energies of H₂'s reaction with dangling bonds and of the H's loss, with zero-point terms, HSE06 was 0.35 eV off on average (16% of their size). That missed our marks, but beat predicting no change between like cases. The others' mean misses were: HISS 0.36 eV (17%), r²SCAN 0.39 eV (18%). At the Si and Ge of a channel, its barriers counted from H₂ in the gas were on average 0.33 eV too low (21%), and its energies to free an H atom 0.48 eV too high (18%). Some of the measured barriers count from H₂ dissolved in the oxide, which could move that first error by 0.1 eV (6%) either way. Those are all in Si, SiGe, SiC or SiO₂, and no other material's, passivant's or step's energy was checked. On Al₂O₃ on cation-terminated In₀.₅Ga₀.₅As(001): The disorder of so small a cell leaves a built-in field of about 0.5 V/nm in the film, in HSE06, which shifts its levels with depth."}, {"for": ["H₂", "H₂O"], "about": "Plane-wave PAW DFT, with waves that fade out about a cutoff of 510 eV and end at 561, the one k-point (¼, ¼, ¼) and 0.01 eV of Gaussian smearing. A learned potential proposed each route, and r²SCAN and HSE06 each relaxed its ends and its elastic band, unless a member's note says otherwise. The other hybrids are single points on HSE06's path, and the other functionals on r²SCAN's. Each member has its own lowest route, so the partner atoms can differ, as well as what the series changes. A route has a start and an end. Each is this route's own local minimum, with the reactants or the products side by side, and their lowest form can lie well under it. Against 10 measured activation energies of H₂'s reaction with dangling bonds and of the H's loss, with zero-point terms, HSE06 was 0.35 eV off on average (16% of their size). That missed our marks, but beat predicting no change between like cases. The others' mean misses were: HISS 0.36 eV (17%), r²SCAN 0.39 eV (18%). At the Si and Ge of a channel, its barriers counted from H₂ in the gas were on average 0.33 eV too low (21%), and its energies to free an H atom 0.48 eV too high (18%). Some of the measured barriers count from H₂ dissolved in the oxide, which could move that first error by 0.1 eV (6%) either way. Those are all in Si, SiGe, SiC or SiO₂, and no other material's, passivant's or step's energy was checked. On Al₂O₃ on cation-terminated In₀.₅Ga₀.₅As(001): The disorder of so small a cell leaves a built-in field of about 0.5 V/nm in the film, in HSE06, which shifts its levels with depth."}], "members": [{"member": "HF", "HSE06": 0.95, "HISS": 0.99, "r²SCAN": 0.96, "r²SCAN+rVV10": 0.97, "RPBE": 0.99}, {"member": "H₂", "note": "The two paths differ in whether O112–Al143 changes, so some of the functionals' spread may come from that.", "HSE06": 1.24, "HISS": 1.28, "r²SCAN": 1.32, "r²SCAN+rVV10": 1.33, "RPBE": 1.24}, {"member": "H₂O", "note": "In r²SCAN another route's end, with the products placed otherwise, lies 0.11 eV under this one's, so the barrier from there is that much higher.", "HSE06": 1.11, "HISS": 1.13, "r²SCAN": 1.17, "r²SCAN+rVV10": 1.18, "RPBE": 1.11}], "agreement": {"margin": 0.05, "all methods": {"on_each_member's_sign": {"agree": 3, "disagree": 0}, "on_each_pair's_order": {"agree": 3, "disagree": 0}}, "HISS against HSE06": {"on_each_member's_sign": {"agree": 3, "disagree": 0}, "on_each_pair's_order": {"agree": 3, "disagree": 0}, "mean_difference": 0.0333, "mean_absolute_difference_as_percent_of_the_mean_size": 3.0, "mean_absolute_difference_in_changes_between_members_as_percent_of_their_mean_size": 6.9}, "r²SCAN against HSE06": {"on_each_member's_sign": {"agree": 3, "disagree": 0}, "on_each_pair's_order": {"agree": 3, "disagree": 0}, "mean_difference": 0.05, "mean_absolute_difference_as_percent_of_the_mean_size": 4.5, "mean_absolute_difference_in_changes_between_members_as_percent_of_their_mean_size": 24.1}, "r²SCAN+rVV10 against HSE06": {"on_each_member's_sign": {"agree": 3, "disagree": 0}, "on_each_pair's_order": {"agree": 3, "disagree": 0}, "mean_difference": 0.06, "mean_absolute_difference_as_percent_of_the_mean_size": 5.5, "mean_absolute_difference_in_changes_between_members_as_percent_of_their_mean_size": 24.1}, "RPBE against HSE06": {"on_each_member's_sign": {"agree": 3, "disagree": 0}, "on_each_pair's_order": {"agree": 3, "disagree": 0}, "mean_difference": 0.0133, "mean_absolute_difference_as_percent_of_the_mean_size": 1.2, "mean_absolute_difference_in_changes_between_members_as_percent_of_their_mean_size": 13.8}}}, {"quantity": "the reaction energy, in eV", "methods_and_checks": [{"for": ["HF"], "about": "Plane-wave PAW DFT, with waves that fade out about a cutoff of 510 eV and end at 561, the one k-point (¼, ¼, ¼) and 0.01 eV of Gaussian smearing. A learned potential proposed each route, and r²SCAN and HSE06 each relaxed its ends and its elastic band, unless a member's note says otherwise. The other hybrids are single points on HSE06's path, and the other functionals on r²SCAN's. Each member has its own lowest route, so the partner atoms can differ, as well as what the series changes. A route has a start and an end. Each is this route's own local minimum, with the reactants or the products side by side, and their lowest form can lie well under it. A site alone was relaxed once from the clean stack's structure, with no search for lower forms. Against 10 measured activation energies of H₂'s reaction with dangling bonds and of the H's loss, with zero-point terms, HSE06 was 0.35 eV off on average (16% of their size). That missed our marks, but beat predicting no change between like cases. The others' mean misses were: HISS 0.36 eV (17%), r²SCAN 0.39 eV (18%). At the Si and Ge of a channel, its barriers counted from H₂ in the gas were on average 0.33 eV too low (21%), and its energies to free an H atom 0.48 eV too high (18%). Some of the measured barriers count from H₂ dissolved in the oxide, which could move that first error by 0.1 eV (6%) either way. Those are all in Si, SiGe, SiC or SiO₂, and no other material's, passivant's or step's energy was checked. On Al₂O₃ on cation-terminated In₀.₅Ga₀.₅As(001): The disorder of so small a cell leaves a built-in field of about 0.5 V/nm in the film, in HSE06, which shifts its levels with depth."}, {"for": ["H₂", "H₂O"], "about": "Plane-wave PAW DFT, with waves that fade out about a cutoff of 510 eV and end at 561, the one k-point (¼, ¼, ¼) and 0.01 eV of Gaussian smearing. A learned potential proposed each route, and r²SCAN and HSE06 each relaxed its ends and its elastic band, unless a member's note says otherwise. The other hybrids are single points on HSE06's path, and the other functionals on r²SCAN's. Each member has its own lowest route, so the partner atoms can differ, as well as what the series changes. A route has a start and an end. Each is this route's own local minimum, with the reactants or the products side by side, and their lowest form can lie well under it. Against 10 measured activation energies of H₂'s reaction with dangling bonds and of the H's loss, with zero-point terms, HSE06 was 0.35 eV off on average (16% of their size). That missed our marks, but beat predicting no change between like cases. The others' mean misses were: HISS 0.36 eV (17%), r²SCAN 0.39 eV (18%). At the Si and Ge of a channel, its barriers counted from H₂ in the gas were on average 0.33 eV too low (21%), and its energies to free an H atom 0.48 eV too high (18%). Some of the measured barriers count from H₂ dissolved in the oxide, which could move that first error by 0.1 eV (6%) either way. Those are all in Si, SiGe, SiC or SiO₂, and no other material's, passivant's or step's energy was checked. On Al₂O₃ on cation-terminated In₀.₅Ga₀.₅As(001): The disorder of so small a cell leaves a built-in field of about 0.5 V/nm in the film, in HSE06, which shifts its levels with depth."}], "members": [{"member": "HF", "HSE06": -0.48, "HISS": -0.52, "r²SCAN": -0.59, "r²SCAN+rVV10": -0.59, "RPBE": -0.52}, {"member": "H₂", "note": "The two paths differ in whether O112–Al143 changes, so some of the functionals' spread may come from that.", "HSE06": 0.06, "HISS": 0.13, "r²SCAN": 0.02, "r²SCAN+rVV10": 0.02, "RPBE": -0.07}, {"member": "H₂O", "note": "In r²SCAN another route's end, with the products placed otherwise, lies 0.11 eV under this one's, so the barrier from there is that much higher.", "HSE06": 0.08, "HISS": 0.09, "r²SCAN": 0.0, "r²SCAN+rVV10": 0.0, "RPBE": -0.02}], "agreement": {"margin": 0.05, "all methods": {"on_each_member's_sign": {"agree": 1, "disagree": 1, "too_close_to_tell": 1}, "on_each_pair's_order": {"agree": 2, "disagree": 0, "too_close_to_tell": 1}}, "HISS against HSE06": {"on_each_member's_sign": {"agree": 3, "disagree": 0}, "on_each_pair's_order": {"agree": 2, "disagree": 0, "too_close_to_tell": 1}, "mean_difference": 0.0133, "mean_absolute_difference_as_percent_of_the_mean_size": 19.4, "mean_absolute_difference_in_changes_between_members_as_percent_of_their_mean_size": 19.6}, "r²SCAN against HSE06": {"on_each_member's_sign": {"agree": 1, "disagree": 0, "too_close_to_tell": 2}, "on_each_pair's_order": {"agree": 2, "disagree": 0, "too_close_to_tell": 1}, "mean_difference": -0.0767, "mean_absolute_difference_as_percent_of_the_mean_size": 37.1, "mean_absolute_difference_in_changes_between_members_as_percent_of_their_mean_size": 12.5}, "r²SCAN+rVV10 against HSE06": {"on_each_member's_sign": {"agree": 1, "disagree": 0, "too_close_to_tell": 2}, "on_each_pair's_order": {"agree": 2, "disagree": 0, "too_close_to_tell": 1}, "mean_difference": -0.0767, "mean_absolute_difference_as_percent_of_the_mean_size": 37.1, "mean_absolute_difference_in_changes_between_members_as_percent_of_their_mean_size": 12.5}, "RPBE against HSE06": {"on_each_member's_sign": {"agree": 1, "disagree": 1, "too_close_to_tell": 1}, "on_each_pair's_order": {"agree": 2, "disagree": 0, "too_close_to_tell": 1}, "mean_difference": -0.09, "mean_absolute_difference_as_percent_of_the_mean_size": 43.5, "mean_absolute_difference_in_changes_between_members_as_percent_of_their_mean_size": 16.1}}}, {"quantity": "the top's height over the separated reactants, with the site neutral, any molecule in the gas and any carrier at the band edge of In₀.₅Ga₀.₅As, in eV", "methods_and_checks": [{"for": ["HF"], "about": "Plane-wave PAW DFT, with waves that fade out about a cutoff of 510 eV and end at 561, the one k-point (¼, ¼, ¼) and 0.01 eV of Gaussian smearing. A learned potential proposed each route, and r²SCAN and HSE06 each relaxed its ends and its elastic band, unless a member's note says otherwise. The other hybrids are single points on HSE06's path, and the other functionals on r²SCAN's. Each member has its own lowest route, so the partner atoms can differ, as well as what the series changes. A route has a start and an end. Each is this route's own local minimum, with the reactants or the products side by side, and their lowest form can lie well under it. A site alone was relaxed once from the clean stack's structure, with no search for lower forms. Against 10 measured activation energies of H₂'s reaction with dangling bonds and of the H's loss, with zero-point terms, HSE06 was 0.35 eV off on average (16% of their size). That missed our marks, but beat predicting no change between like cases. The others' mean misses were: HISS 0.36 eV (17%), r²SCAN 0.39 eV (18%). At the Si and Ge of a channel, its barriers counted from H₂ in the gas were on average 0.33 eV too low (21%), and its energies to free an H atom 0.48 eV too high (18%). Some of the measured barriers count from H₂ dissolved in the oxide, which could move that first error by 0.1 eV (6%) either way. Those are all in Si, SiGe, SiC or SiO₂, and no other material's, passivant's or step's energy was checked. On Al₂O₃ on cation-terminated In₀.₅Ga₀.₅As(001): The disorder of so small a cell leaves a built-in field of about 0.5 V/nm in the film, in HSE06, which shifts its levels with depth."}, {"for": ["H₂", "H₂O"], "about": "Plane-wave PAW DFT, with waves that fade out about a cutoff of 510 eV and end at 561, the one k-point (¼, ¼, ¼) and 0.01 eV of Gaussian smearing. A learned potential proposed each route, and r²SCAN and HSE06 each relaxed its ends and its elastic band, unless a member's note says otherwise. The other hybrids are single points on HSE06's path, and the other functionals on r²SCAN's. Each member has its own lowest route, so the partner atoms can differ, as well as what the series changes. A route has a start and an end. Each is this route's own local minimum, with the reactants or the products side by side, and their lowest form can lie well under it. Against 10 measured activation energies of H₂'s reaction with dangling bonds and of the H's loss, with zero-point terms, HSE06 was 0.35 eV off on average (16% of their size). That missed our marks, but beat predicting no change between like cases. The others' mean misses were: HISS 0.36 eV (17%), r²SCAN 0.39 eV (18%). At the Si and Ge of a channel, its barriers counted from H₂ in the gas were on average 0.33 eV too low (21%), and its energies to free an H atom 0.48 eV too high (18%). Some of the measured barriers count from H₂ dissolved in the oxide, which could move that first error by 0.1 eV (6%) either way. Those are all in Si, SiGe, SiC or SiO₂, and no other material's, passivant's or step's energy was checked. On Al₂O₃ on cation-terminated In₀.₅Ga₀.₅As(001): The disorder of so small a cell leaves a built-in field of about 0.5 V/nm in the film, in HSE06, which shifts its levels with depth."}], "members": [{"member": "HF", "HSE06": 0.28, "HISS": 0.26, "r²SCAN": -0.02, "r²SCAN+rVV10": -0.17, "RPBE": 0.51}, {"member": "H₂", "note": "The two paths differ in whether O112–Al143 changes, so some of the functionals' spread may come from that.", "HSE06": 1.31, "HISS": 1.32, "r²SCAN": 1.31, "r²SCAN+rVV10": 1.21, "RPBE": 1.51}, {"member": "H₂O", "note": "In r²SCAN another route's end, with the products placed otherwise, lies 0.11 eV under this one's, so the barrier from there is that much higher.", "HSE06": 1.04, "HISS": 1.03, "r²SCAN": 0.77, "r²SCAN+rVV10": 0.56, "RPBE": 1.31}], "agreement": {"margin": 0.05, "all methods": {"on_each_member's_sign": {"agree": 2, "disagree": 1}, "on_each_pair's_order": {"agree": 3, "disagree": 0}}, "HISS against HSE06": {"on_each_member's_sign": {"agree": 3, "disagree": 0}, "on_each_pair's_order": {"agree": 3, "disagree": 0}, "mean_difference": -0.00667, "mean_absolute_difference_as_percent_of_the_mean_size": 1.5, "mean_absolute_difference_in_changes_between_members_as_percent_of_their_mean_size": 2.9}, "r²SCAN against HSE06": {"on_each_member's_sign": {"agree": 2, "disagree": 0, "too_close_to_tell": 1}, "on_each_pair's_order": {"agree": 3, "disagree": 0}, "mean_difference": -0.19, "mean_absolute_difference_as_percent_of_the_mean_size": 21.7, "mean_absolute_difference_in_changes_between_members_as_percent_of_their_mean_size": 29.1}, "r²SCAN+rVV10 against HSE06": {"on_each_member's_sign": {"agree": 2, "disagree": 1}, "on_each_pair's_order": {"agree": 3, "disagree": 0}, "mean_difference": -0.343, "mean_absolute_difference_as_percent_of_the_mean_size": 39.2, "mean_absolute_difference_in_changes_between_members_as_percent_of_their_mean_size": 36.9}, "RPBE against HSE06": {"on_each_member's_sign": {"agree": 3, "disagree": 0}, "on_each_pair's_order": {"agree": 3, "disagree": 0}, "mean_difference": 0.233, "mean_absolute_difference_as_percent_of_the_mean_size": 26.6, "mean_absolute_difference_in_changes_between_members_as_percent_of_their_mean_size": 6.8}}}]}